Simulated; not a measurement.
{"formula": "Li2Ge2O5", "space_group": "Ccc2", "property": "spin–orbit splittings at the band edges", "method": {"name": "r²SCAN with spin–orbit coupling", "program": "dft", "known_error": "In our tests on 11 semiconductors with no atom heavier than tellurium, r²SCAN's split-off energies were typically 5% under the measured ones (in Carrier and Wei, arXiv:cond-mat/0403409), while its gaps are usually too narrow, and its spin splittings have had only one test against measurement (Sakano et al., arXiv:1205.3005)."}, "notes": ["The bands, and so the gap, were made self-consistent with spin–orbit coupling, with no atom moved.", "Coordinates of k are in the reciprocal axes of the conventional cell.", "The remaining notes are on the crystal's structure and ground state.", "The gap in r²SCAN is typically 20 to 30% too narrow, by our tests."], "values": {"r²SCAN_gap_without_the_coupling_eV": 4.13, "r²SCAN_gap_with_the_coupling_eV": 4.13, "valence_top_at": "zone-boundary point k = (0, 1, 0)", "conduction_bottom_at": "Γ", "valence_spin_splitting_meV": 0, "valence_spin_splitting_coefficient_α_eV_Å": "under 0.05", "conduction_spin_splitting_meV": 0, "conduction_spin_splitting_coefficient_α_eV_Å": "under 0.05"}, "structure": {"cell": {"a": 5.945, "b": 15.299, "c": 4.959}, "sites": [["Li", "8d", 0.1499, 0.0553, 0], ["Ge", "8d", 0.1602, 0.3541, 0.4949], ["O", "4c", 0.25, 0.25, 0.4032], ["O", "8d", 0.113, 0.3653, 0.8471], ["O", "8d", 0.1609, 0.0666, 0.3868]], "relaxed_in": "r²SCAN", "starting_structure": "a calculated one from the Materials Project"}, "ground_state": {"method": "r²SCAN", "program": "dft", "energy_above_hull_meV_per_atom": 26, "magnetic_order": "none"}, "notes_on_the_results": {"notes": ["Without the coupling, neither edge is a threefold level that lies clear of the other bands, so no split-off energy is given.", "Spins at the valence edge: the band's two branches lie within 1 meV of each other. Near the zone-boundary point k = (0, 1, 0) they have no splitting that is linear in k, or one with a coefficient under 0.05 eV Å.", "Spins at the conduction edge: the band's two branches lie within 1 meV of each other. Near Γ they have no splitting that is linear in k, or one with a coefficient under 0.05 eV Å. The fit gives about 0.006, which is too small to be resolved here."]}, "run_times": {"this_property": ["r²SCAN+SOC single point with band energies (18 atoms, 48 k-points, with a search for the band edges over many further k-points): 30 s on 16 vCPUs (Intel Xeon)."]}}